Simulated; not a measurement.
{"formula": "Fe3Ga", "space_group": "Fm-3m", "property": "the elastic constants, and the bulk, shear and Young's moduli", "method": {"name": "small strains, starting from the crystal as relaxed in AM05", "program": "VASP 6.6.1", "run_in": "AM05", "as_run": ["VASP strained the relaxed crystal, in AM05."], "in_general": "The cell is strained slightly along each independent direction, its atoms are relaxed, and the elastic constants are read from the stresses, in the ground state's own method and magnetic order. The moduli are Hill's means for a dense polycrystal at 0 K. They say how a perfect crystal gives at first, and nothing of when it yields or breaks. Our DFT code, VASP or ABINIT gives the forces and stresses, and our own scripts fit the constants to them. Outside our DFT code they also relax the atoms, and they correct VASP's stress for its cutoff.", "caveats": ["Fe–Ga crystals of this composition are usually body-centred cubic, and only partly ordered. This is their fully ordered form, in Fm-3m, with the same cubic axes."]}, "notes": ["VASP strained the relaxed crystal, in AM05."], "caution": "Some of these results are doubtful; see the notes after them.", "structure": {"cell": {"a": 5.66}, "sites": [["Fe", "4a", 0, 0, 0], ["Fe", "8c", 0.25, 0.25, 0.25], ["Ga", "4b", 0.5, 0.5, 0.5]], "relaxed_in": "AM05", "starting_structure": "a calculated one from the Materials Project"}, "values": {"bulk_modulus_in_GPa": 207, "shear_modulus_in_GPa": 81, "Young's_modulus_in_GPa": 216}, "notes_on_the_results": {"notes": ["Elastic constants in GPa (atoms relaxed under strains of about 2%): C₁₁ = 246, C₁₂ = 188, C₄₄ = 158.", "A polycrystal, by Hill's mean: bulk modulus 207 GPa, shear modulus 81.3 GPa, Young's modulus 216 GPa, Poisson's ratio 0.33. The crystal is so anisotropic that the mean is only a rough guide, since Reuss's and Voigt's bounds put the shear modulus between 56.4 and 106 GPa."]}, "run_times": {"this_calculation": ["The learned potential PET-OMat, finite-difference Hessian to precondition DFT's relaxation, 3 runs (4 atoms): 2 to 14 s each on 4 vCPUs (AMD EPYC), summing to 30 s.", "VASP, AM05 relaxation in a fixed cell for the elastic constants, 3 runs (4 atoms, 18×18×18 k-mesh, spin-polarised): from 69 s (1 step) to 13 min (3 steps) on 16 vCPUs (Intel Xeon), summing to 25 min.", "Together these used 6.6 vCPU-hours."]}}